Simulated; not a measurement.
{"formula": "SrVO2(SeO3)F", "space_group": "Pbca", "property": "Bader charges", "method": {"name": "r²SCAN, with Bader's analysis of the density", "program": "our DFT code", "known_error": "In our tests on over 100 crystals, our DFT code's and VASP's mean charges of an element differed by 0.01 e in the median, and by about 0.3 e at most, in perchlorates, where our DFT code's match a calculation with all the electrons."}, "notes": ["Sites are numbered by element in the order of the structure's list, and are given only where an element's atoms differ by 0.05 e or more.", "A Bader charge is not an oxidation state: in a salt it's usually smaller, and in an alloy it also counts how the atoms share the space.", "Our own script averages the atoms' charges, and gives any maximum of the density on a bond between two like atoms of a non-metal or metalloid to those atoms.", "The remaining notes are on the crystal's structure and ground state.", "In our tests on thirteen oxides of pentavalent V, the gap in r²SCAN was from 13% narrower than the measured one to 30% wider, and more often wider."], "structure": {"cell": {"a": 8.033, "b": 12.888, "c": 9.806}, "sites": [["Sr", "8c", 0.136, 0.1792, 0.2341], ["V", "8c", 0.0862, 0.5962, 0.9511], ["Se", "8c", 0.1707, 0.5915, 0.5542], ["O", "8c", 0.0484, 0.0158, 0.373], ["O", "8c", 0.1284, 0.6122, 0.391], ["O", "8c", 0.1363, 0.1545, 0.5692], ["O", "8c", 0.1859, 0.6684, 0.8428], ["O", "8c", 0.2288, 0.0387, 0.0575], ["F", "8c", 0.0982, 0.7011, 0.1061]], "relaxed_in": "r²SCAN", "starting_structure": "a measured one from the Crystallography Open Database"}, "values": {"mean_charges_e": {"Sr": 1.72, "V": 2.3, "Se": 2.12, "O": -1.07, "F": -0.8}, "charges_of_unlike_sites_e": {"O1": -0.98, "O2": -1.17, "O3": -1.14, "O4": -0.92, "O5": -1.14}, "mean_basin_volumes_Å3": {"Sr": 16.7, "V": 6.6, "Se": 15.5, "O": 15.0, "F": 13.1}}, "ground_state": {"method": "r²SCAN", "program": "our DFT code", "energy_above_hull_meV_per_atom": 0, "magnetic_order": "none"}, "run_times": {"this_property": ["Our DFT code, r²SCAN single point with Bader charges (72 atoms, 54 k-points): 70 s on 16 vCPUs (AMD EPYC)."]}}